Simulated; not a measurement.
{"formula": "La2Rh", "space_group": "Cmcm", "property": "optical response and colour of a metal", "method": {"name": "r²SCAN", "program": "dft", "known_error": "In our tests on 21 metals, its reflectance near 633 nm missed the measured one by 4 percentage points in the median, but by 19 to 28 in copper, TiN and AuAl₂, and in an earlier test by 38 in VN."}, "notes": ["The spectrum is that of independent particles, without local fields or spin–orbit coupling. The free electrons' damping isn't calculated, but taken as 0.1 eV. The transitions between bands are smeared by 0.1 eV, and their lifetimes, which would smooth peaks and dips, are left out.", "A reflectance is a flat surface's at normal incidence, and the colour is that of its mirror reflection in daylight. They and ε are means over polarisations. The film is free-standing and has that mean ε, and the sunlight is AM1.5G. The sphere is far smaller than the wavelength, and a value for a range is a mean over photon energy. The dip is the lowest clear local minimum from 390 to 750 nm, and its place is only rough.", "r²SCAN misplaces the f levels of La, so the transitions from or to them are unreliable.", "The lowest plasmon is taken as the first energy at which ε₁ rises through zero with an ε₂ under 2, or under 5 if that zero is sharp. The strongest peak of energy loss can lie far higher. Over 8 eV ε₁ often grazes zero, so the plasmon can be many eV wide, and another zero could have counted. Its energy hasn't been tested against measurement."], "caution": "The crystal's structure or ground state is in some doubt; see the notes after the results.", "values": {"unscreened_plasma_energy_of_free_electrons_eV": 3.46, "least_unscreened_plasma_energy_over_polarisations_eV": 2.97, "polarisation_of_plasmon_and_onset": "along a", "lowest_plasmon_eV": 10.87, "interband_onset_eV": null, "reflectance_percent": {"450 nm": 49, "550 nm": 49, "633 nm": 57, "650 nm": 58}, "permittivity_at_633_nm": {"ε1": -4.7, "ε2": 15}, "dip_in_reflectance": {"wavelength_nm": 400, "reflectance_percent": 48}, "interband_ε2": {"0.5 eV": 93, "0.75 eV": 60, "1 eV": 38, "1.25 eV": 27, "1.5 eV": 22, "2 eV": 15, "3 eV": 13, "5 eV": 7.7}, "plasmonic_quality_−ε1/ε2_at_633_nm": 0.31, "colour_CIELAB": {"L*": 76, "a*": 3, "b*": 1, "C*": 3}, "sunlight_absorbed_by_an_opaque_piece_percent": 40, "daylight_through_a_10_nm_film_percent": 30, "width_of_hyperbolic_range_eV": 0.0, "absorption_of_a_small_sphere_in_water_um2_per_um3": {"400 to 700 nm": 18, "700 to 1350 nm": 5.6}, "mean_interband_ε2_from_800_to_2500_nm": 44}, "structure": {"cell": {"a": 3.95, "b": 12.622, "c": 7.03}, "sites": [["La", "4a", 0, 0, 0], ["La", "4c", 0, 0.2752, 0.25], ["Rh", "4c", 0, 0.6227, 0.25]], "relaxed_in": "r²SCAN", "starting_structure": "a calculated one from the Alexandria database"}, "ground_state": {"method": "r²SCAN", "program": "dft", "energy_above_hull_meV_per_atom": 35, "magnetic_order": "none"}, "notes_on_the_results": {"notes": ["The free electrons' plasma energy is 3.46 eV (4.0 along a, 3.0 along b and 3.4 along c). The plasmon is given for light polarised along a, where the crystal conducts best. That polarisation's ε₁ first rises through zero at 2.21 eV, but with an ε₂ of 15 that is too damped to count as a plasmon. The lowest zero that is sharp, or has little loss, is the plasmon at 10.87 eV.", "For light polarised along a, the ε₂ of the transitions between bands is already over 1 at 0.3 eV, the lowest energy that is looked at, so no onset is given. A clear window, in which it stays under 1 just above the plasmon, is looked for only where the plasmon lies under 5 eV.", "At 633 nm, depending on the polarisation, it reflects 56% along a, 60% along b and 54% along c, a contrast of 5 points by the unrounded values.", "The absorption of a small sphere of it in water has no strong, clear peak between 0.5 and 5 eV, but rises to 70 μm² per μm³ by 5 eV. The sphere's plasmon needs ε₁ near −3.5 and a small ε₂.", "From 2.22 eV to 2.36 eV, ε₁ is negative for one polarisation and positive for another, and that is the widest of several such stretches. But to count as hyperbolic it has to be larger in size than ε₂ in both, and no such range is 0.05 eV wide. Within that stretch it comes nearest at 2.28 eV, where ε is 0.55 + 16i along a, −1.8 + 14i along b and −0.21 + 14i along c.", "The remaining notes are on the crystal's structure and ground state.", "Another structure of this formula, one from Alexandria in space group R-3m, lies 19 meV per atom below the crystal."]}, "run_times": {"this_property": ["r²SCAN single point with independent-particle optics (6 atoms, 400 k-points, 146 bands, k·p interpolation between the k-points): 3.2 min on 4 vCPUs (Intel Xeon)."]}}